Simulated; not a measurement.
{"formula": "Mg2Si", "space_group": "Fm-3m", "property": "surface energy and band edges", "of": {"face": "(3 3 1)", "termination": "Mg, with Si at 0.36 Å beneath it as cut"}, "method": {"name": "r²SCAN on a slab, with HSE06 for the band edges that are marked so", "program": "dft", "known_error": "In our tests on ten faces, ionisation energies were on average 0.4 eV off in HSE06 and 0.8 in r²SCAN, and up to 1.1 and 1.7 too low (MgO), and seven faces' affinities 0.3 and 0.4 eV off on average, and up to 0.9 and 1.2; the surface energy is untested."}, "notes": ["The cut breaks 16.0 Mg–Mg (3.17 Å) and 13.7 Mg–Si (2.74 Å) bonds per nm², for the two new faces together.", "The Mg–Mg pairs were taken for bonds by their distances alone. Here those atoms are at most weakly bonded to each other, so those pairs are better read as contacts.", "The slab is bare and stoichiometric. A learned potential (PET-OMat) chose its cut and starting positions, from which r²SCAN relaxed it, with its middle held. A reconstruction may have been missed."], "caution": "The crystal's structure or ground state is in some doubt; see the notes after the results.", "values": {"surface_energy_J_per_m2": 0.85, "ionisation_energy_eV": 3.79, "electron_affinity_eV": 3.35, "ionisation_energy_hse06_eV": 3.89, "electron_affinity_hse06_eV": 3.33, "gap_at_face_eV": 0.44, "tensile_surface_stress_averaged_over_directions_N_per_m": 0.4, "outer_atoms_move_out_from_slab_middle_A": {"Mg": -0.13}}, "structure": {"cell": {"a": 6.338}, "sites": [["Mg", "8c", 0.25, 0.25, 0.25], ["Si", "4a", 0, 0, 0]], "relaxed_in": "r²SCAN", "starting_structure": "a measured one from the Crystallography Open Database", "slab": {"atoms": 42, "thickness_A": 20.4, "surface_cell": {"a": 4.48, "b": 10.02, "gamma": 77.1}}}, "ground_state": {"method": "r²SCAN", "program": "dft", "energy_above_hull_meV_per_atom": 0, "magnetic_order": "none"}, "notes_on_the_results": {"notes": ["The remaining notes are on the crystal's structure and ground state.", "In r²SCAN, a gap as narrow as this crystal's is often half the real one, or less."]}, "run_times": {"this_property": ["The learned potential PET-OMat, first guess at the structure, which DFT may not use (3 atoms): 10 s on 4 vCPUs (Intel Xeon).", "The learned potential PET-OMat, screening and relaxations of candidate slabs, 3 runs (at most 128 atoms): from 29 s (1 face) to 94 s (8 faces) on 16 vCPUs (AMD EPYC), summing to 2.9 min.", "r²SCAN relaxation in a fixed cell (12 atoms, 25 k-points, cell with vacuum, 4 steps): 13 s on 4 vCPUs (AMD EPYC).", "r²SCAN relaxation in a fixed cell, 6 runs (cell with vacuum): from 5 s (18 atoms, 25 k-points, 2 steps) to 70 s (60 atoms, 10 k-points, 3 steps) on 16 vCPUs (AMD EPYC), summing to 3.2 min.", "r²SCAN relaxation in a fixed cell (42 atoms, 10 k-points, cell with vacuum, 3 steps): 7 s on one H100 GPU.", "r²SCAN single point, 10 runs: from 3 s (3 atoms, 525 k-points) to 7.9 min (42 atoms, 21 k-points, cell with vacuum) on 4 vCPUs, summing to 10 min.", "r²SCAN single point, 6 runs (cell with vacuum): from 8 s (30 atoms, 8 k-points) to 45 s (60 atoms, 21 k-points) on 16 vCPUs (AMD EPYC), summing to 2.0 min.", "r²SCAN single point with band energies, 4 runs (cell with vacuum): from 5 s (18 atoms, 49 k-points, bands at 16 k-points) to 87 s (60 atoms, 21 k-points, bands at 21 k-points) on 16 vCPUs (AMD EPYC), summing to 2.6 min.", "r²SCAN single point with band energies, 2 runs (3 atoms, bands at 1 k-point): 1 s (6×6×6 k-mesh) and 1 s (7×7×7 k-mesh) on 4 vCPUs (AMD EPYC).", "HSE06 single point with band energies (3 atoms, 6×6×6 k-mesh, bands at 1 k-point): 5 s on 16 vCPUs (Intel Xeon).", "HSE06 single point, 4 runs (cell with vacuum): from 59 s (12 atoms, 16 k-points) to 19 min (42 atoms, 8 k-points) on 16 vCPUs (AMD EPYC), summing to 33 min.", "Together these used 12 vCPU-hours and 7 s of an H100.", "These runs were for 4 cuts of its faces together."]}}